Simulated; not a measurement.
{"formula": "BaCu2InS4", "space_group": "I-42m", "property": "magnetic ground state among collinear orders", "method": {"name": "r²SCAN", "program": "dft", "known_error": "On metals with no moment on V to Ni or in an f shell in our tests, it told rightly whether a magnet has a net moment or is an antiferromagnet in 4 of 7, gave moments to 7 of 18 that have no magnetic order, and made weak magnets' moments several times too large. Its competing phases and elements may have used any of our builds. Put on one zero, their energies agreed within 0.13 meV per atom in nine of ten, but about one magnetic run in fifty ended in another state."}, "notes": ["The moments are spins alone, and a site's is that within a sphere whose radius is about 0.4 of its atom's shortest bond."], "values": {"magnetic_order": "antiferromagnetic", "kind_of_order_is_decided_in_this_method": false, "net_moment_μB_per_formula_unit": 0.0, "site_moments_μB": {"Cu": [0.17, -0.17], "S": [0.05, -0.05]}}, "structure": {"cell": {"a": 6.54, "c": 8.357}, "sites": [["Ba", "2a", 0, 0, 0], ["Cu", "4d", 0, 0.5, 0.25], ["In", "2b", 0, 0, 0.5], ["S", "8i", 0.2087, 0.2087, 0.3141]], "relaxed_in": "r²SCAN", "starting_structure": "a calculated one from the Alexandria database"}, "ground_state": {"method": "r²SCAN", "program": "dft", "energy_above_hull_meV_per_atom": 81}, "notes_on_the_results": {"notes": ["The magnetic order is undecided, since the lowest states are too close to rank with confidence. One of them has a net moment of 0.5 μB per formula unit, and the values are for another. Spins are opposed in all of the Cu–Cu pairs at 4.18 Å and in none at 4.62 Å. The pairs that S bridges at over 140° are Cu–S–Cu at 4.62 Å (148°), all parallel. Each spin is spread over several atoms or lies between them. The spin density's absolute value adds up to 0.68 μB per formula unit, and the moments within atomic spheres, without their signs, to 0.54. The state that counts as parallel spins has a net moment of 0.54 μB per formula unit. DFT often gives a metal weak moments that the real one lacks, so this one's may not be real.", "This is the lowest state found from 13 collinear starts. With the full k-points, and relaxed only where that promised a gain, this state lies 1.0 meV per Cu below parallel spins. Relaxing this order promised next to no gain, so its structure is the one to which the parallel start relaxed. On the structure relaxed from parallel spins, this order lies 1.0 meV per Cu below them with the full k-points, and 0.5 below them with a finer mesh."]}}